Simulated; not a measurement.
{"property": "adsorption energy", "adsorbate": "HNMe2", "adsorbate_name": "dimethylamine", "adsorbate_formula": "C2H7N", "surface": "bare wurtzite ZnO(10-10)", "series": ["Adsorption of HNMe2 on the bare nonpolar faces of hexagonal semiconductors, changing the compound", "Adsorption of HNMe2 on bare oxides, changing the oxide", "Adsorption of HNMe2 on wurtzite ZnO(10-10), changing how the surface is ended"], "definition": "The energy of the slab with one adsorbate, less those of the relaxed clean slab and the free adsorbate, so that a negative one means binding. It has no zero-point, thermal or spin–orbit term.", "method": "Plane-wave PAW DFT, with a dipole correction and Gaussian smearing of 0.01 eV, extrapolated to none. r²SCAN+rVV10 relaxed the slabs at a cutoff of 570 eV with the Γ point. rev-vdW-DF2, RPBE-D3, HSE06-D3 and ωB97M-V are self-consistent single points on those structures, at 510 eV (570 for ωB97M-V). D3 is the dftd3 library's, with zero damping for RPBE and Becke–Johnson damping for HSE06. The free adsorbate is in a box, at Γ, relaxed from a conformer that the learned potential OrbMol chose. The DFT code's cutoffs are the middle of a smooth edge, and its single points have its search for lower electronic states. The slab's runs have no spin, and that with the adsorbate was tested for a magnetic state.", "slab": "The slab was cut from the bulk crystal, with 4 bilayers, of which the lowest 2 are held. Its back is bare and relaxed. Its cell has 64 Zn and 64 O, and one adsorbate on one side, which is 0.75 per nm².", "search": "The learned potential PET-MAD with D3 proposed poses from 80 starts and 48 further moves. DFT took a few steps in 6 trials, and went on to relax 2. The search was for the whole molecule, and didn't look for its reactions, whose products may lie much lower. Starts were put in contact, so a barrier may lie between the gas and a structure here.", "known_errors": "Against 25 measured energies of small molecules on bare MgO, TiO₂ and ZnO, r²SCAN+rVV10 passed our check. It missed them by 0.12 eV on average (20% of their mean), always binding too strongly, and changes between like cases by 0.08 eV (23%). The other methods' errors in the energies were 9% in rev-vdW-DF2, 17% in RPBE-D3, 24% in HSE06-D3 and 19% in ωB97M-V. In 76 adsorptions of molecules on silicon and, less often, its oxide and nitride, mostly weak ones, the mean differences from our values corrected to CCSD(T) were 8% (0.05 eV) for r²SCAN+rVV10, 10% for rev-vdW-DF2, 12% for ωB97M-V, 15% for RPBE-D3 and 17% for HSE06-D3. In 70 random cases, two searches that were at least as thorough as this one differed by over 0.05 eV in five (by up to 1.2 eV, or about 50%), and in a sixth only one of them found a minimum with the molecule whole. So a lower structure is missed in a few per cent or more. In 25 cases, 1.3 to 2 times the area moved the energy by 0.02 eV on average (1%), and 0.19 at most. In 27 cases on nine crystalline faces, a slab half as thick again moved it by 0.01 eV on average (1%) and 0.08 at most, but on rutile TiO₂(110) the thickness moved it by up to 0.3 eV (12%).", "adsorption_energy_eV": {"r²SCAN+rVV10": -1.75, "rev-vdW-DF2": -1.6, "RPBE-D3": -1.7, "HSE06-D3": -1.69, "ωB97M-V": -1.71}, "agreement": "The 5 functionals agree on the sign. They span 0.15 eV, or 9% of r²SCAN+rVV10's value.", "log10_of_the_desorption_rate_per_s": {"about": "Only an estimate, which takes the binding energy for the barrier. Its prefactor of 1e16 per second is assumed, and could be off by two or three powers of ten. Each 0.1 eV of error in the energy is about another, and r²SCAN+rVV10 mostly binds too strongly, so the true rate is probably higher, and may lie outside the range. A reaction may come first.", "150 °C": {"r²SCAN+rVV10": -5, "range_over_the_functionals": [-5, -3]}, "300 °C": {"r²SCAN+rVV10": 1, "range_over_the_functionals": [1, 2]}}, "in_r²SCAN+rVV10": {"geometry": {"about": "A bond here is a distance within 0.4 Å of the sum of two covalent radii, or 0.3 Å with H.", "binding": "Its N is bonded to 1 Zn of the surface. It donates 1 hydrogen bond.", "bonds_to_the_surface": {"adsorbate N (which had bonds to 2 C and 1 H) to surface Zn (which had bonds to 3 O)": {"ang": [2.04], "bond_index_ICOBI": [0.24]}}, "hydrogen_bonds_ang": [{"adsorbate N–H···O": 1.84}], "height_of_its_lowest_N_over_the_outermost_O_ang": 1.72, "its_most_changed_bonds_free_and_adsorbed_ang": {"N–H": [[1.012, 1.033]], "C–N": [[1.452, 1.47], [1.452, 1.469]]}, "angles_free_and_adsorbed_deg": {"at its bonded N": [[109.4, 109.4, 112.1], [108.7, 109.3, 112.7]]}, "largest_move_in_the_slab_but_for_H_ang": {"Zn": 0.37}, "shortest_distance_to_its_periodic_images_ang": 8.32}, "parts_of_the_energy_eV": {"straining_the_slab": 0.28, "straining_the_adsorbate": 0.04, "joining_the_two_in_those_shapes": -2.07}, "rVV10's_term_within_the_whole_eV": -0.27, "bader_charges_e": {"net_on_the_adsorbate's_atoms": 0.12, "at_its_closest_bonds_before_and_after": {"adsorbate N (which had bonds to 2 C and 1 H)": [-1.03, -1.12], "surface Zn (which had bonds to 3 O)": [1.25, 1.26]}}, "dipole_of_the_free_adsorbate_debye": 0.97, "shift_of_the_vacuum_level_on_adsorption_eV": -0.7, "structure": {"about": "In Å, from the slab's nearest atom, with z along the outward normal.", "cell_ang": [[12.903, 0.0, 0.0], [0.0, 10.392, 0.0], [0.0, 0.0, 30.0]], "adsorbate": ["C -1.25 2.39 2.49", "N -0.01 2.21 1.72", "C 1.19 2.46 2.53", "H -2.09 2.01 1.90", "H -1.22 1.83 3.43", "H -1.41 3.45 2.70", "H 0.02 1.24 1.36", "H 2.07 2.12 1.97", "H 1.16 1.90 3.47", "H 1.29 3.52 2.74"], "nearest_atoms_of_the_slab": ["O 0.00 0.00 0.00", "Zn 0.00 3.30 -0.01", "Zn 1.61 0.64 -0.87", "Zn -1.61 0.64 -0.87", "Zn -3.21 3.41 -0.39", "Zn 3.21 3.41 -0.39", "O -3.21 0.02 0.01", "O -1.60 2.59 -0.98", "O 1.59 2.59 -0.97", "O 3.21 0.02 0.01", "O 0.00 5.18 0.00", "Zn 0.00 -1.81 -0.37", "O -3.22 5.21 0.00", "O 3.22 5.21 0.00"]}}, "orbital_levels_from_the_vacuum_eV": {"about": "A thin slab's edges differ from a thick crystal's, and may be those of either face. An empty level within 1.2 eV of the vacuum is left out.", "r²SCAN+rVV10": {"clean_slab_over_the_whole_zone": {"highest_filled": -5.9, "lowest_empty": -4.64}, "free_adsorbate": {"highest_filled": -5.28}, "with_the_adsorbate_on_the_mesh": {"highest_filled": -5.21, "lowest_empty": -3.93, "shares_of_those_on_the_adsorbate": [0.0, 0.01]}}, "HSE06": {"clean_slab_over_the_whole_zone": {"highest_filled": -6.7, "lowest_empty": -4.16}, "free_adsorbate": {"highest_filled": -6.07}, "with_the_adsorbate_on_the_mesh": {"highest_filled": -6.04, "lowest_empty": -3.47, "shares_of_those_on_the_adsorbate": [0.0, 0.01]}}}, "runs_below": "They are those on the slab with its adsorbate, and any that ran out of memory. The references' had like inputs, and are left out with their warnings. The first steps were stopped after six on purpose, which the DFT code can call a failure.", "run_times": ["search for poses with the learned potential PET-MAD-S 1.6.0 and D3 (138 atoms): 866 s on 16 vCPUs (Intel Xeon).", "r²SCAN+rVV10 first steps from several poses in the DFT code, 2 runs (138 atoms): 215 to 449 s each on 8 vCPUs (AMD EPYC).", "r²SCAN+rVV10 relaxation (138 atoms): 341 s on 8 vCPUs (AMD EPYC).", "r²SCAN+rVV10 single point (138 atoms): 372 s on 8 vCPUs (Intel Xeon).", "rev-vdW-DF2 and RPBE single points (138 atoms): 46 s on 8 vCPUs (AMD EPYC).", "HSE06 single point (138 atoms): 16 s on one H200.", "ωB97M-V single point (138 atoms): 20 s on one H200."]}